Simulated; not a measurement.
{"formula": "NaZnInCl6", "space_group": "P-31c", "property": "electric field gradients and quadrupole couplings", "method": {"name": "r²SCAN+rVV10", "program": "dft", "known_error": "In our tests on 74 crystals, 83 quadrupole couplings of various elements lay typically 10% from the measured ones, and within 25% four times in five, though small ones can be far off."}, "notes": ["The gradients are for atoms at rest. Vzz is the tensor's principal value of largest size. A coupling is the size of eQVzz/h, for the isotope's tabulated quadrupole moment Q (Stone, IAEA, INDC(NDS)-0833, 2021).", "Spin–orbit coupling is left out, which can move the gradients at and beside In. In our tests it moved some heavy elements' by next to nothing, and Bi's in Bi₂Se₃ by over half.", "The remaining notes are on the crystal's structure and ground state.", "The gap of a halide in r²SCAN+rVV10 is typically 25 to 35% too narrow, by our tests."], "structure": {"cell": {"a": 6.366, "c": 12.09}, "sites": [["Na", "2b", 0, 0, 0], ["Zn", "2c", "1/3", "2/3", 0.25], ["In", "2d", "2/3", "1/3", 0.25], ["Cl", "12i", 0.0081, 0.3616, 0.1331]], "relaxed_in": "r²SCAN+rVV10", "starting_structure": "a calculated one from the Alexandria database"}, "values": {"sites": {"Na": {"Vzz_1e21_V_per_m2": -0.145, "asymmetry": 0.0, "isotope": "23Na", "quadrupole_coupling_size_MHz": 0.366, "highest_NQR_line_MHz": 0.183}, "Zn": {"Vzz_1e21_V_per_m2": 0.052, "asymmetry": 0.0, "isotope": "67Zn", "quadrupole_coupling_size_MHz": 0.155, "highest_NQR_line_MHz": 0.046}, "In": {"Vzz_1e21_V_per_m2": 1.02, "asymmetry": 0.0, "isotope": "115In", "quadrupole_coupling_size_MHz": 19.1, "highest_NQR_line_MHz": 3.18}, "Cl": {"Vzz_1e21_V_per_m2": -11.0, "asymmetry": 0.59, "Vzz_axis": "at 87° to its shortest bond (to Zn)", "isotope": "35Cl", "quadrupole_coupling_size_MHz": 21.8, "highest_NQR_line_MHz": 11.5}}}, "ground_state": {"method": "r²SCAN+rVV10", "program": "dft", "energy_above_hull_meV_per_atom": 4, "magnetic_order": "none"}, "notes_on_the_results": {"notes": ["By Löwdin's projections, Cl's p orbital along the axis of Vzz holds 1.96 electrons, and the two across it 1.80 each on average. These counts move charge from anions to cations, so they compare only between sites with like neighbours, and to about 0.03 electron. In our tests an imbalance of under 0.2 electron followed the gradient poorly."]}, "run_times": {"this_property": ["r²SCAN+rVV10 single point with electric field gradients (18 atoms, 108 k-points): 10 s on 16 vCPUs (Intel Xeon).", "r²SCAN+rVV10 single point (18 atoms, 108 k-points): 10 s on 16 vCPUs (Intel Xeon).", "Together these used 5.3 vCPU-minutes."]}}